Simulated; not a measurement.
{"series": "Capture at the levels of Ga_Si–Ga_Si in 4H-SiC", "what_changes": "the charge", "about": "These values are gathered from the members' own records, and the series may have further members that aren't given here. A pair of members is compared in the methods that have both. The methods disagree on it if two put it in opposite orders, each by more than any stated margin, and it's otherwise too close to tell if one is within that margin. Signs are counted likewise. A percentage is null where the mean size is within the margin. Agreement between methods doesn't show that they're right.", "quantities": [{"quantity": "the level above the valence band, in eV", "methods_and_checks": ["DFT, in supercells of 120 to 224 sites, with the screened hybrid HSE06, r²SCAN with 1/ε∞ of exact exchange (DD-r²SCAN), the middle-range hybrid HISS and plain r²SCAN. Each has its own band edges and its own curves, along the line between the two charges' minima. A small v is a vacancy. HSE06's levels passed their lab check, missing 55 measured ones, mostly in Si, Ge and GaN, by 0.13 eV on average (10% of the gap), while HISS's and r²SCAN's failed it. HSE06's differences within a host missed by 0.14 eV, nearly their own mean size, its only three in oxides were about 0.4 eV too shallow, and no gate oxide or silicon nitride was checked."], "members": [{"member": "(0/-1)", "note": "It lies on the hexagonal site of Si and the hexagonal site of Si. Its own record has further notes.", "HSE06": 0.24, "DD-r²SCAN": 0.33, "HISS": 0.21, "r²SCAN": 0.19}, {"member": "(-1/-2)", "note": "It lies on the hexagonal site of Si and the hexagonal site of Si. Its own record has further notes.", "HSE06": 0.97, "DD-r²SCAN": 1.11, "HISS": 1.16, "r²SCAN": 0.74}], "agreement": {"margin": 0.03, "all methods": {"on_each_member's_sign": {"disagree": 0}, "on_each_pair's_order": {"disagree": 0}}, "DD-r²SCAN against HSE06": {"on_each_member's_sign": {"disagree": 0}, "on_each_pair's_order": {"disagree": 0}, "mean_difference": 0.115, "mean_absolute_difference_as_percent_of_the_mean_size": 19.0, "mean_absolute_difference_in_changes_between_members_as_percent_of_their_mean_size": 6.8}, "HISS against HSE06": {"on_each_member's_sign": {"disagree": 0}, "on_each_pair's_order": {"disagree": 0}, "mean_difference": 0.08, "mean_absolute_difference_as_percent_of_the_mean_size": 18.2, "mean_absolute_difference_in_changes_between_members_as_percent_of_their_mean_size": 30.1}, "r²SCAN against HSE06": {"on_each_member's_sign": {"disagree": 0}, "on_each_pair's_order": {"disagree": 0}, "mean_difference": -0.14, "mean_absolute_difference_as_percent_of_the_mean_size": 23.1, "mean_absolute_difference_in_changes_between_members_as_percent_of_their_mean_size": 24.7}}}, {"quantity": "the mean of the two charges' relaxation energies, in eV", "methods_and_checks": ["DFT, in supercells of 120 to 224 sites, with the screened hybrid HSE06, r²SCAN with 1/ε∞ of exact exchange (DD-r²SCAN), the middle-range hybrid HISS and plain r²SCAN. Each has its own band edges and its own curves, along the line between the two charges' minima. A small v is a vacancy. These missed their lab check: 20 in HSE06, mostly in GaN, were too large by 0.17 eV on average (53% of their mean), as an offset and not a factor, though changes within a host were good to 28%."], "members": [{"member": "(0/-1)", "note": "It lies on the hexagonal site of Si and the hexagonal site of Si. Its own record has further notes.", "HSE06": 0.15, "DD-r²SCAN": 0.15, "HISS": 0.19, "r²SCAN": 0.11}, {"member": "(-1/-2)", "note": "It lies on the hexagonal site of Si and the hexagonal site of Si. Its own record has further notes.", "HSE06": 0.3, "DD-r²SCAN": 0.32, "HISS": 0.4, "r²SCAN": 0.22}], "agreement": {"margin": 0.03, "all methods": {"on_each_member's_sign": {"disagree": 0}, "on_each_pair's_order": {"disagree": 0}}, "DD-r²SCAN against HSE06": {"on_each_member's_sign": {"disagree": 0}, "on_each_pair's_order": {"disagree": 0}, "mean_difference": 0.01, "mean_absolute_difference_as_percent_of_the_mean_size": 4.4, "mean_absolute_difference_in_changes_between_members_as_percent_of_their_mean_size": 13.3}, "HISS against HSE06": {"on_each_member's_sign": {"disagree": 0}, "on_each_pair's_order": {"disagree": 0}, "mean_difference": 0.07, "mean_absolute_difference_as_percent_of_the_mean_size": 31.1, "mean_absolute_difference_in_changes_between_members_as_percent_of_their_mean_size": 40.0}, "r²SCAN against HSE06": {"on_each_member's_sign": {"disagree": 0}, "on_each_pair's_order": {"disagree": 0}, "mean_difference": -0.06, "mean_absolute_difference_as_percent_of_the_mean_size": 26.7, "mean_absolute_difference_in_changes_between_members_as_percent_of_their_mean_size": 26.7}}}, {"quantity": "the classical barrier to capturing a hole, in eV, where the level is in the gap and the curves give one under 2.5", "methods_and_checks": ["DFT, in supercells of 120 to 224 sites, with the screened hybrid HSE06, r²SCAN with 1/ε∞ of exact exchange (DD-r²SCAN), the middle-range hybrid HISS and plain r²SCAN. Each has its own band edges and its own curves, along the line between the two charges' minima. A small v is a vacancy. These missed their lab check: half of 16 in HSE06 were 0.12 to 2.3 eV where the measured activation energy is under 0.09, so a high one doesn't show that the real capture is slow."], "members": [{"member": "(0/-1)", "note": "It lies on the hexagonal site of Si and the hexagonal site of Si. Its own record has further notes.", "HSE06": 0.02, "DD-r²SCAN": 0.07, "HISS": 0.0, "r²SCAN": 0.01}, {"member": "(-1/-2)", "note": "It lies on the hexagonal site of Si and the hexagonal site of Si. Its own record has further notes. HSE06's is 0.5 to 0.8, by where the extension begins. HISS's and r²SCAN's rest on an extended curve. In HSE06 the range of the hole's barrier includes an extension from a point at which two orbitals seem to mix, which tends to be too high."}]}]}